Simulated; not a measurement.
{"formula": "Ag3SF2", "space_group": "Immm", "property": "relaxed structure and formation energy", "method": {"name": "r²SCAN", "program": "dft", "known_error": "On oxides and halides in our tests, it missed measured formation enthalpies by 0.07 eV per atom and volumes by 1% on average. Its competing phases and elements may have used any of our builds. Put on one zero, their energies agreed within 0.13 meV per atom in nine of ten, but about one magnetic run in fifty ended in another state."}, "notes": ["A learned potential took the relaxation's first steps, and DFT finished it. No distortion of lower symmetry was looked for, except any that an order of spins or orbitals brings, so the crystal may be unstable against one.", "The hull is built from a list of measured and predicted phases of these elements, in the same method. Most of those were relaxed by a learned potential and then loosely by DFT, which in a few left the potential's cell as it was.", "In our tests the cohesive energies of 22 transition metals missed by 0.4 eV per atom on average, and a compound carries its elements' errors in proportion.", "The states at the Fermi level are averaged over about 0.1 eV.", "A label such as Ag1 counts that element's sites, in the structure's order.", "The formation energy is relative to fcc Ag, orthorhombic S₈ and F₂ molecules.", "Our list of phases has no other structure of this formula, so none was compared."], "structure": {"cell": {"a": 3.448, "b": 5.045, "c": 10.977}, "sites": [["Ag", "2a", 0, 0, 0], ["Ag", "4i", 0, 0, 0.3345], ["S", "2d", 0.5, 0, 0.5], ["F", "4j", 0.5, 0, 0.1931]], "relaxed_in": "r²SCAN", "before_relaxation": {"source": "a calculated one from the Alexandria database", "space_group": "Immm", "cell": {"a": 3.515, "b": 5.065, "c": 11.275}, "sites": [["Ag", "2a", 0, 0, 0], ["Ag", "4i", 0, 0, 0.3391], ["S", "2d", 0.5, 0, 0.5], ["F", "4j", 0.5, 0, 0.1993]]}}, "values": {"formation_energy_eV_per_atom": -0.845, "energy_above_hull_meV_per_atom": 0, "cohesive_energy_eV_per_atom": 3.07, "band_gap_eV": 0.0, "states_at_fermi_level_per_eV_per_atom": 0.3, "unenhanced_sommerfeld_coefficient_mJ_per_K2_per_mol_of_atoms": 0.71, "density_g_per_cm3": 6.85, "volume_Å3_per_atom": 15.91, "magnetic_order": "none", "dimensions_of_bonding": 3, "is_polar": false, "nearest_neighbours_Å": {"Ag–F": 2.32, "Ag–S": 2.5}, "neighbours": {"Ag1": "2 S at 2.52 Å and 4 F at 2.73 Å", "Ag2": "4 F (2 at 2.32 and 2 at 2.54 Å) and 2 S at 2.50 Å [AgF₄S₂ octahedron, uneven bonds, angles 85 to 96°]", "S": "6 Ag (4 at 2.50 and 2 at 2.52 Å)", "F": "6 Ag (2 at 2.32, 2 at 2.54 and 2 at 2.73 Å)"}, "shortest_distances_of_other_pairs_Å": {"Ag–Ag": 3.45}, "lowest_mixture_of_other_formulas": [{"formula": "Ag5SF4", "space_group": "I4/m", "share_of_atoms": 0.641, "formation_energy_eV_per_atom": -0.978, "structure_is_from": "Alexandria"}, {"formula": "Ag2S", "space_group": "Cmcm", "share_of_atoms": 0.269, "formation_energy_eV_per_atom": -0.125, "structure_is_from": "the Materials Project"}, {"formula": "SF6", "space_group": "P-3m1", "share_of_atoms": 0.09, "formation_energy_eV_per_atom": -1.915, "structure_is_from": "the Materials Project"}], "energy_above_that_mixture_meV_per_atom": -13}, "notes_on_the_results": {"notes": ["Through its 2 S and 4 F, each Ag shares edges with 12 Ag, and corners with 6 Ag (Ag–F/S–Ag 166 to 180°).", "The relaxed crystal is itself among the listed phases, one from Alexandria.", "No lower state came from starting with parallel or opposed spins."]}, "run_times": {"relaxation_and_ground_state": ["The learned potential PET-MAD, first guess at the structure, which DFT may not use (6 atoms): 11 s on 4 vCPUs (AMD EPYC).", "r²SCAN single point, 9 runs: from 4 s (6 atoms, 96 k-points, spin-polarised) to 22 s (12 atoms, 160 k-points, spin-polarised, light settings) on 4 vCPUs, summing to 91 s.", "r²SCAN single point (12 atoms, 216 k-points, spin-polarised, light settings): 11 s on 16 vCPUs (Intel Xeon Platinum 8124M).", "r²SCAN relaxation (6 atoms, 432 k-points, 7 steps): 22 s on 4 vCPUs (Intel Xeon Platinum 8488C).", "r²SCAN relaxation (6 atoms, 960 k-points, 6 steps): 6 s on 16 vCPUs (AMD EPYC 9R45).", "r²SCAN single point with band energies (6 atoms, 480 k-points, bands at 408 k-points): 15 s on 4 vCPUs (Intel Xeon 6975P-C).", "Together these used 14 vCPU-minutes."]}}